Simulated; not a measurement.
{"step": "NH3* → NH2* + H*", "face": "CoAl(110)", "about": "Part of a network of reactions for the thermal atomic layer deposition of CoAl on itself. The slab was cut from the crystal at rev-vdW-DF2's lattice (a = 2.839 Å), and is 6.2 Å thick, with its lowest 50% of atoms held and Al and Co outermost. It's the face that NiAl and RhAl have lowest in rev-vdW-DF2, and its surface energy is 5% above that of CoAl's own lowest, (210), at the middle of the film's range of chemical potentials. In rev-vdW-DF2's tests of this slab with Cl, CO and an adatom, a finer k-mesh than the energies' moved an energy of adsorption by up to 0.02 eV (0.8%), a wider cell (where the site was the same) by 0.006 eV (0.3%), and more held layers by 0.04 eV (1.9%), where the percentages are of those energies' mean size. The clean slab has no moment in rev-vdW-DF2, but r²SCAN+rVV10 has a magnetic state that is 41 meV an atom lower, which isn't used.", "method": "Plane-wave PAW DFT in our DFT code. rev-vdW-DF2 made the structures and vibrations, from starts that learned potentials proposed, and r²SCAN+rVV10, optB88-vdW and RPBE are single points on those structures. optB88-vdW is close kin to rev-vdW-DF2, so their agreement shows little, and RPBE has no dispersion, so it binds large fragments too weakly. A star marks what is adsorbed. Each fragment is alone in its cell on a clean face, where a film that grows is crowded and rough. Energies are electronic, with no zero-point energy unless they say so. The slab is Al32Co32, with its lowest 32 atoms held, in a cell of 0.91 nm² by 22.5 Å, with a dipole correction. Its k-mesh is 2×2 shifted for structures and 3×3 shifted for energies, which are extrapolated from a Gaussian smearing of 0.2 eV. Each energy had a search for lower electronic states. rev-vdW-DF2's also tested for a magnet, and the other methods have spin only where it found one. Wavenumbers are with the slab held still, so by the reduced mass the stretch of a bond to one of its atoms is too low, by up to about half where that atom is much the lighter. Reactants and products are each at their lowest found, and apart, from runs that aren't among those timed here. Free molecules and solids were relaxed in rev-vdW-DF2 too, in cells and meshes of their own, and each method has one cutoff for them and the slab. Atoms count as bonded within 1.22 times the sum of their covalent radii plus 0.1 Å, and hollows of different stacking aren't told apart.", "search": "The learned potential PET-MAD began 18 scans and 40 guesses with the bonds half made, and refined the lowest, which it also tried at 24 other places. Another learned potential climbed from 32 copies of the lowest tops. DFT tried 2 of the lowest paths, and a lower one may exist. Moves between sites and conformers are taken to be faster than the step. One calculator jumped between all these structures, which is the likely cause of any warning on its trajectory's energy.", "known_errors": ["Against 15 barriers of small molecules on Ru, Rh, Ir and NiAl, derived from measurements (three are those of functionals that match molecular beams, one of them RPBE), the mean absolute error was 0.41 eV (46% of the mean size) in rev-vdW-DF2, 0.50 (55%) in r²SCAN+rVV10, 0.35 (39%) in optB88-vdW and 0.16 (18%) in RPBE. On average rev-vdW-DF2 put the 7 from the gas 0.56 eV (77%) too low, the 5 splittings on the surface 0.29 eV (31%) too low and the 3 recombinations 0.28 eV (22%) too high. In rev-vdW-DF2, 29 differences between them of over 0.2 eV (0.87 on average) were 58% off, and 86% had the right sign. So rev-vdW-DF2 missed our pass mark (0.2 eV and 25%, with differences under 50% off and 85% right in sign). RPBE met it. Trends between faces are barely tested. No measured case had a halogen, a precursor or a large ligand, or was on Mo or a silicide.", "A random 162 steps were searched again on PET-MAD alone, about three times as hard and from another seed. In rev-vdW-DF2 its top was over 0.1 eV lower (about 14% of a typical barrier) in 24, and that much higher in 11. Only 10 of the lower ones were converged saddles that lead to the products, and those were at most 0.5 eV lower.", "As a test of the program alone, VASP made r²SCAN+rVV10 single points on the same structures for 1099 steps of smaller fragments without spin. Its barriers differed from our DFT code's by a mean 0.004 eV (0.6% of their mean size), and by at most 0.03."], "outcome": "The top is a saddle that was converged on DFT's forces, with a negative curvature along its mode. DFT relaxations from its two sides gave the structures before and after it. Those could stop at 0.05 eV/Å, so either may be a shelf and no true minimum.", "top_above_the_reactants_eV": {"rev-vdW-DF2": 0.92, "r²SCAN+rVV10": 0.95, "optB88-vdW": 0.94, "RPBE": 1.08, "range": "0.16 eV, 16% of their mean size (0.03 eV without RPBE)"}, "top_above_the_free_molecule_eV": {"rev-vdW-DF2": -0.03, "r²SCAN+rVV10": -0.17, "optB88-vdW": 0.03, "RPBE": 0.58, "range": "0.75 eV, 370% of their mean size (0.20 eV without RPBE)", "signs": "differ, but only by RPBE's"}, "reaction_energy_eV": {"rev-vdW-DF2": -0.41, "r²SCAN+rVV10": -0.46, "optB88-vdW": -0.42, "RPBE": -0.22, "range": "0.24 eV, 64% of their mean size (0.05 eV without RPBE)", "signs": "agree"}, "rates": {"about": "By transition-state theory, at kT/h over the highest in free energy of the top and the two sides, with no tunnelling, diffusion or count of equivalent paths. Where two fragments meet, a constant is per site, and is to be multiplied by both coverages. The adsorbate's atoms vibrate harmonically on a rigid slab, with imaginary modes and those under 50 cm⁻¹ raised to that, which understates the entropy of what is loosely bound.", "°C": [200, 300, 400], "forward": {"rev-vdW-DF2_zero_point_change_to_the_top_eV": -0.17, "rev-vdW-DF2_prefactor_over_the_top_at_300_°C_per_s": "1.3e+12", "log10_rate_constant_per_s": {"rev-vdW-DF2": [4.1, 5.5, 6.6], "r²SCAN+rVV10": [3.7, 5.2, 6.3], "optB88-vdW": [3.8, 5.3, 6.3], "RPBE": [2.4, 4.1, 5.4], "range": [1.7, 1.4, 1.2], "range_without_RPBE": [0.4, 0.3, 0.3]}}, "backward": {"rev-vdW-DF2_zero_point_change_to_the_top_eV": 0.0, "rev-vdW-DF2_prefactor_over_the_top_at_300_°C_per_s": "9.9e+12", "log10_rate_constant_per_s": {"rev-vdW-DF2": [-1.2, 1.3, 3.1], "r²SCAN+rVV10": [-2.0, 0.6, 2.5], "optB88-vdW": [-1.6, 1.0, 2.8], "RPBE": [-0.8, 1.6, 3.3], "range": [1.2, 1.0, 0.8], "range_without_RPBE": [0.8, 0.7, 0.6]}}, "from_the_gas": {"about": "Of an ideal gas that is trapped at every collision, and then either leaves or takes this step, on 15 sites a nm².", "collisions_per_site_and_s_at_10_Pa": [20000.0, 18000.0, 16000.0], "log10_chance_per_collision": {"rev-vdW-DF2": [-2.4, -2.5, -2.5], "r²SCAN+rVV10": [-0.9, -1.3, -1.5], "optB88-vdW": [-3.0, -3.0, -3.0], "RPBE": [-8.9, -7.9, -7.1], "range": [8.0, 6.6, 5.6], "range_without_RPBE": [2.1, 1.7, 1.5]}}}, "in_rev-vdW-DF2": {"apart": {"NH3*": "N to 1 Co", "H*": "H to 2 Co", "NH2*": "N to 1 Al and 1 Co"}, "along_the_path": {"before": {"eV_against_the_top_on_the_structures_mesh": -0.92, "parting_N1–H4_Å": 1.02, "bonded": "N to 1 Co"}, "top": {"eV_against_the_top_on_the_structures_mesh": 0.0, "parting_N1–H4_Å": 1.37, "bonded": "N to 1 Al and 1 Co; H to 1 Co"}, "after": {"eV_against_the_top_on_the_structures_mesh": -0.84, "parting_N1–H4_Å": 2.4, "bonded": "N to 1 Al and 1 Co; H to 1 Al and 1 Co"}}, "at_the_top": {"bonds_to_the_slab_Å": {"N1–Al(s)": [2.06], "N1–Co(s)": [2.09], "H4–Co(s)": [1.56]}, "own_bonds_Å": {"N1–H2": 1.03, "N1–H3": 1.03}, "bader_charge_e": -0.36, "bader_charges_e": {"N1": -1.22, "H2": 0.38, "H3": 0.37, "H4": 0.11}, "work_function_eV": {"clean": 5.0, "with_it": 4.3}, "d_band_centre_of_the_bonded_atoms_when_clean_eV": -0.72, "largest_move_of_a_slab_atom_Å": 0.12, "wavenumbers_cm-1": "1065i 173 242 335 436 623 901 1021 1496 1769 3297 3392", "structure_Å": "N1 0.00 0.00 1.64; H2 -0.12 -0.86 2.19; H3 -0.01 0.80 2.28; H4 1.35 -0.16 1.43; Al(s) -1.34 0.12 0.07; Co(s) 1.15 0.03 -0.11"}}, "notes": ["No barrier was sought between the gas and its adsorbed state."], "run_times": ["a search for a fragment's poses with the learned potential PET-MAD (68 atoms): 87 s on 16 vCPUs (AMD EPYC).", "a search for a step's saddles with the learned potential PET-MAD (68 atoms): 1,236 s on 16 vCPUs (AMD EPYC).", "rev-vdW-DF2 search for a saddle and its ends in our DFT code, with the learned potential PET-MAD choosing the steps (68 atoms): 447 s on 16 vCPUs (AMD EPYC).", "rev-vdW-DF2 relaxation of a slab in our DFT code (64 atoms): 17 s on 16 vCPUs (AMD EPYC).", "rev-vdW-DF2 single point on a slab in our DFT code, with a search for lower electronic states, 3 runs (64 to 68 atoms): 11 to 326 s each on 16 vCPUs (AMD EPYC).", "r²SCAN+rVV10 single point on a slab in our DFT code, with a search for lower electronic states, 2 runs (64 to 68 atoms): 62 to 103 s each on 16 vCPUs (AMD EPYC).", "optB88-vdW single point on a slab in our DFT code, with a search for lower electronic states, 2 runs (64 to 68 atoms): 23 to 46 s each on 16 vCPUs (AMD EPYC).", "RPBE single point on a slab in our DFT code, with a search for lower electronic states, 2 runs (64 to 68 atoms): 15 to 34 s each on 16 vCPUs (AMD EPYC).", "searches for saddles and their ends with a learned potential, and not DFT (68 atoms): 13 s on one shared H100.", "rev-vdW-DF2 force constants of an adsorbate by finite differences in our DFT code (68 atoms): 284 s on 16 vCPUs (AMD EPYC)."]}